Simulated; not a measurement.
{"formula": "VFeIrZn", "space_group": "F-43m", "property": "relaxed structure and formation energy", "method": {"name": "r²SCAN", "program": "dft", "known_error": "On magnetic metals in our tests, it missed measured formation enthalpies by 0.08 eV per atom and volumes by 2% on average. Its competing phases and elements may have used any of our builds. Put on one zero, their energies agreed within 0.13 meV per atom in nine of ten, but about one magnetic run in fifty ended in another state."}, "notes": ["A learned potential took the relaxation's first steps, and DFT finished it. No distortion of lower symmetry was looked for, except any that an order of spins or orbitals brings, so the crystal may be unstable against one.", "The values with spin–orbit coupling rest on a further run, with no atom moved and the spins started along c. All the others leave it out.", "The hull is built from a list of measured and predicted phases of these elements, in the same method. Most of those were relaxed by a learned potential and then loosely by DFT, which in a few left the potential's cell as it was.", "In our tests the cohesive energies of 22 transition metals missed by 0.4 eV per atom on average, and a compound carries its elements' errors in proportion.", "The states at the Fermi level are averaged over about 0.1 eV.", "Our list of phases has no other structure of this formula, so none was compared.", "r²SCAN puts the magnetic metals Cr, Fe and Co too low in energy beside many of their compounds, so one that has been made can seem unstable, most of all where that element is among its competing phases. In our tests, the formation energies of CoSb, Co₂P, Zr₂Co, HfCo₂, FeGe, FeSi and Cr₃Si lay about 0.1 to 0.2 eV per atom above measured ones, but those of Pt's alloys with Cr or Fe (CrPt₃, FePt, FePt₃ and Fe₃Pt) lay about as far below.", "r²SCAN can give a metal moments that are too large, or that the real one lacks, and can choose the wrong order."], "values": {"formation_energy_eV_per_atom": -0.265, "energy_above_hull_meV_per_atom": 77, "cohesive_energy_eV_per_atom": 4.75, "band_gap_eV": 0.0, "states_at_fermi_level_per_eV_per_atom": 0.82, "unenhanced_sommerfeld_coefficient_mJ_per_K2_per_mol_of_atoms": 1.92, "density_g_per_cm3": 11.61, "volume_Å3_per_atom": 13.03, "magnetic_order": "antiferromagnetic", "kind_of_order_is_decided_in_this_method": true, "net_moment_μB_per_formula_unit": 0.0, "formation_energy_with_spin_orbit_eV_per_atom": -0.263, "band_gap_with_spin_orbit_eV": 0.0, "states_at_fermi_level_with_spin_orbit_per_eV_per_atom": 0.73, "dimensions_of_bonding": 3, "is_polar": false, "nearest_neighbours_Å": {"Fe–Zn": 2.57, "V–Fe": 2.57, "V–Ir": 2.57}, "neighbours": {"V": "4 Fe at 2.57 Å, 4 Ir at 2.57 Å and 6 Zn at 2.97 Å", "Fe": "4 Zn at 2.57 Å, 4 V at 2.57 Å and 6 Ir at 2.97 Å", "Ir": "4 V at 2.57 Å, 4 Zn at 2.57 Å and 6 Fe at 2.97 Å", "Zn": "4 Fe at 2.57 Å, 4 Ir at 2.57 Å and 6 V at 2.97 Å"}, "lowest_mixture_of_other_formulas": [{"formula": "VIr", "space_group": "Cmmm", "share_of_atoms": 0.399, "formation_energy_eV_per_atom": -0.605, "structure_is_from": "the Materials Project"}, {"formula": "Ir2Zn11", "space_group": "I-43m", "share_of_atoms": 0.295, "formation_energy_eV_per_atom": -0.225, "structure_is_from": "the Materials Project"}, {"formula": "VFe7", "space_group": "I4/mmm", "share_of_atoms": 0.286, "formation_energy_eV_per_atom": -0.08, "structure_is_from": "our own calculations"}, {"formula": "V3Ir", "space_group": "Pm-3n", "share_of_atoms": 0.019, "formation_energy_eV_per_atom": -0.563, "structure_is_from": "the Materials Project"}], "energy_above_that_mixture_meV_per_atom": 77}, "structure": {"cell": {"a": 5.93}, "sites": [["V", "4a", 0, 0, 0], ["Fe", "4c", 0.25, 0.25, 0.25], ["Ir", "4d", 0.75, 0.75, 0.75], ["Zn", "4b", 0.5, 0.5, 0.5]], "relaxed_in": "r²SCAN", "before_relaxation": {"source": "a calculated one from the Open Quantum Materials Database", "space_group": "F-43m", "cell": {"a": 5.887}, "sites": [["V", "4a", 0, 0, 0], ["Fe", "4c", 0.25, 0.25, 0.25], ["Ir", "4d", 0.75, 0.75, 0.75], ["Zn", "4b", 0.5, 0.5, 0.5]]}}, "notes_on_the_results": {"notes": ["The formation energy is relative to bcc V, ferromagnetic bcc Fe, fcc Ir and hcp Zn."]}, "run_times": {"relaxation_and_ground_state": ["The learned potential PET-OMat, first guess at the structure, which DFT may not use (4 atoms): 8 s on 4 vCPUs (AMD EPYC).", "r²SCAN single point (4 atoms, 6×6×6 k-mesh, spin-polarised): 7 s on 4 vCPUs (AMD EPYC).", "r²SCAN relaxation (4 atoms, 9×9×9 k-mesh, spin-polarised, 6 steps): 15 s on 4 vCPUs (AMD EPYC).", "r²SCAN relaxation, 2 runs (spin-polarised): 7 s (4 atoms, 16×16×16 k-mesh, 2 steps) and 16 s (8 atoms, 810 k-points, 5 steps) on 16 vCPUs (AMD EPYC).", "r²SCAN single point, 9 runs: from 6 s (4 atoms, 9×9×9 k-mesh, light settings) to 35 s (16 atoms, 6×6×6 k-mesh, spin-polarised, light settings) on 4 vCPUs (AMD EPYC), summing to 2.2 min.", "r²SCAN single point with band energies (8 atoms, 810 k-points, bands at 207 k-points, spin-polarised): 23 s on 16 vCPUs (AMD EPYC).", "r²SCAN single point with density of states (8 atoms, 245 k-points, 1,960-point k-mesh for the density of states, spin-polarised): 17 s on 16 vCPUs (AMD EPYC).", "r²SCAN+SOC single point with density of states (8 atoms, 245 k-points, 1,960-point k-mesh for the density of states): 26 s on 16 vCPUs (AMD EPYC).", "Together these used 35 vCPU-minutes."]}}